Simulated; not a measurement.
{"formula": "PdP2", "space_group": "C2/c", "property": "point defect", "of": {"defect": "N on P's site"}, "method": {"name": "HSE06 supercell at one k-point, with the atoms held where r²SCAN left them after a search in PBEsol, and corrected for its size", "program": "VASP 6.6.1, with our DFT code for the band gap and the permittivities, and pydefect 0.10.1 for the correction", "known_error": "This sort of defect wasn't checked systematically, but donors' levels deeper than 0.1 eV were 0.3 eV from measured ones on average, and anion vacancies' 0.5 eV."}, "notes": ["Charges from +2 to −2 were calculated, in a supercell of 54 atoms whose images lie 10.0 Å apart. There, at one mean-value k-point, away from Γ, VASP relaxed 16 defect structures with PBEsol, and then, with r²SCAN, the best at each charge that the defect held. A relaxation stops, often at its first step in the second functional, once it is predicted to gain under 4 meV more in the first or 8 meV in the second, and that gain is counted. One that runs out of steps may have up to 50 meV left. The size correction (after Kumagai and Oba) uses a static permittivity of 18 to 21 by axis.", "VASP then ran HSE06 on one of the defect's structures and on the perfect cell, with the atoms held. Those are the states that were stable in r²SCAN or might become so, and the hybrid hasn't tested any other charge. The valence-band top is the perfect cell's highest level, moved by r²SCAN's step from its k-point to the true top, and the gap of 1.0 eV is HSE06's by our DFT code.", "An electron that might trap itself beside it wasn't sought. Only the nearest neighbours are listed, so longer bonds may be left out."], "structure": {"cell": {"a": 6.894, "b": 5.864, "c": 5.887, "beta": 121.67}, "sites": [["Pd", "4c", 0.25, 0.25, 0], ["P", "8f", 0.1862, 0.1241, 0.334]], "relaxed_in": "r²SCAN", "starting_structure": "a calculated one from the Materials Project"}, "values": {"host_band_gap_eV": 1.0, "stable_charges": [0], "transition_levels": []}, "ground_state": {"method": "r²SCAN", "program": "our DFT code", "energy_above_hull_meV_per_atom": 0, "magnetic_order": "none"}, "notes_on_the_results": {"notes": ["The defect is neutral at every Fermi level, with no level found in the gap. No positive state was found to be stable in the gap. No negative state was found to be stable in the gap.", "Counting from the valence-band top, the study from r²SCAN's energies, in the same gap, has no level in the gap.", "At a charge of 0, it has 2 P at 1.75 to 1.78 Å and 2 Pd at 2.40 Å, where P had 2 P at 2.22 Å and 2 Pd at 2.35 Å, and lies 0.3 Å off the site.", "The remaining notes are on the crystal's structure and ground state.", "At its size, the gap in r²SCAN is typically 20 to 40% too narrow, by our tests, and can be under half the real one."]}, "run_times": {"this_property": ["Our DFT code, r²SCAN single point (6 atoms, 100 k-points): 6 s on 4 vCPUs (AMD EPYC).", "Our DFT code, HSE06 single point with band energies (6 atoms, 150 k-points, bands at 10 k-points): 81 s on 16 vCPUs (AMD EPYC).", "Our DFT code, r²SCAN single point with band energies (6 atoms, 175 k-points, bands at 4 k-points): 6 s on 4 vCPUs (AMD EPYC).", "Our DFT code, r²SCAN DFPT Γ-point phonons, permittivity and Born charges with their ground state (6 atoms, 216 k-points, 405-point k-mesh for the density and further k-points of its own for the field's response): 43 s on 16 vCPUs (AMD EPYC).", "pydefect, finite-size charge corrections, 14 runs: 2 to 3 s each on 4 vCPUs, summing to 29 s.", "Its runs, timed or not, include those on the perfect crystal, and the semilocal search for the defect's structures."]}}